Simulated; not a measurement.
{"formula": "Ba6PdPtAu", "space_group": "P-31c", "property": "relaxed structure and formation energy", "method": {"name": "r²SCAN", "program": "our DFT code", "known_error": "On alloys and other crystals with few anions or none in our tests, it missed measured formation enthalpies by 0.05 eV per atom and volumes by 1.5% on average. Its competing phases and elements may have used any of our builds. Put on one zero, their energies agreed within 0.13 meV per atom in nine of ten, but about one magnetic run in fifty ended in another state."}, "notes": ["A learned potential took the relaxation's first steps, and DFT finished it. No distortion of lower symmetry was looked for, except any that an order of spins or orbitals brings, so the crystal may be unstable against one.", "The values with spin–orbit coupling rest on a further run, with no atom moved. All the others leave it out. In our tests on six compounds, our DFT code and VASP differed by 0.01 eV per atom on average in the coupling's effect on the formation energy.", "The hull is built from a list of measured and predicted phases of these elements, in the same method. Most of those were relaxed by a learned potential and then loosely by DFT, which in a few left the potential's cell as it was.", "In our tests the cohesive energies of 22 transition metals missed by 0.4 eV per atom on average, and a compound carries its elements' errors in proportion.", "The states at the Fermi level are averaged over about 0.1 eV.", "The formation energy is relative to bcc Ba, fcc Pd (ferromagnetic in r²SCAN, unlike the real metal; the moments lower that metal by about 10 meV per Pd atom), fcc Pt and fcc Au.", "Our list of phases has no other structure of this formula, so none was compared."], "structure": {"cell": {"a": 7.927, "c": 15.078}, "sites": [["Ba", "12i", 0.0037, 0.3416, 0.6322], ["Pd", "2c", "1/3", "2/3", 0.25], ["Pt", "2d", "2/3", "1/3", 0.25], ["Au", "2b", 0, 0, 0]], "relaxed_in": "r²SCAN", "before_relaxation": {"source": "a calculated one from the Alexandria database", "space_group": "P-31c", "cell": {"a": 7.998, "c": 15.126}, "sites": [["Ba", "12i", 0.0035, 0.3416, 0.6318], ["Pd", "2c", "1/3", "2/3", 0.25], ["Pt", "2d", "2/3", "1/3", 0.25], ["Au", "2b", 0, 0, 0]]}}, "values": {"formation_energy_eV_per_atom": -0.578, "energy_above_hull_meV_per_atom": 5, "cohesive_energy_eV_per_atom": 3.4, "band_gap_eV": 0.0, "states_at_fermi_level_per_eV_per_atom": 0.56, "unenhanced_sommerfeld_coefficient_mJ_per_K2_per_mol_of_atoms": 1.31, "density_g_per_cm3": 5.35, "volume_Å3_per_atom": 45.59, "magnetic_order": "none", "formation_energy_with_spin_orbit_eV_per_atom": -0.558, "band_gap_with_spin_orbit_eV": 0.0, "states_at_fermi_level_with_spin_orbit_per_eV_per_atom": 0.58, "dimensions_of_bonding": 3, "is_polar": false, "nearest_neighbours_Å": {"Ba–Pt": 3.15, "Ba–Pd": 3.18, "Ba–Au": 3.35}, "neighbours": {"Ba": "1 Pt at 3.15 Å, 1 Pd at 3.18 Å and 1 Au at 3.35 Å", "Pd": "6 Ba at 3.18 Å [octahedron]", "Pt": "6 Ba at 3.15 Å [octahedron]", "Au": "6 Ba at 3.35 Å [octahedron]"}, "lowest_mixture_of_other_formulas": [{"formula": "Ba3Pt", "space_group": "R-3", "share_of_atoms": 0.444, "formation_energy_eV_per_atom": -0.579, "structure_is_from": "our own calculations"}, {"formula": "Ba2Pd", "space_group": "R3m", "share_of_atoms": 0.333, "formation_energy_eV_per_atom": -0.452, "structure_is_from": "OQMD"}, {"formula": "BaAu", "space_group": "Pnma", "share_of_atoms": 0.222, "formation_energy_eV_per_atom": -0.789, "structure_is_from": "the Materials Project"}], "energy_above_that_mixture_meV_per_atom": 5}, "notes_on_the_results": {"notes": ["No lower state came from starting with parallel spins."]}, "run_times": {"relaxation_and_ground_state": ["The learned potential PET-MAD, first guess at the structure, which DFT may not use (18 atoms): 10 s on 4 vCPUs (Intel Xeon).", "Our DFT code, r²SCAN single point, 2 runs (18 atoms): 18 s (48 k-points, light settings) and 61 s (18 k-points, spin-polarised) on 4 vCPUs (AMD EPYC).", "Our DFT code, r²SCAN single point, 2 runs (18 atoms, 48 k-points, spin-polarised, light settings): 19 to 21 s each on 16 vCPUs.", "Our DFT code, r²SCAN relaxation, 2 runs (18 atoms): 22 s (150 k-points, 2 steps) and 29 s (75 k-points, 5 steps) on 16 vCPUs.", "Our DFT code, r²SCAN single point with band energies (18 atoms, 75 k-points, bands at 54 k-points): 30 s on 16 vCPUs (AMD EPYC).", "Our DFT code, r²SCAN single point with density of states (18 atoms, 32 k-points, 256-point k-mesh for the density of states): 18 s on 16 vCPUs (AMD EPYC).", "Our DFT code, r²SCAN+SOC single point with density of states (18 atoms, 32 k-points, 256-point k-mesh for the density of states): 46 s on 16 vCPUs (AMD EPYC).", "Together these used 55 vCPU-minutes."]}}